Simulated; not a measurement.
{"formula": "NaBH4", "space_group": "P4_2/nmc", "property": "refractive index and optical absorption", "method": {"name": "r²SCAN by independent particles, moved to HSE06's gap, without excitons, local fields, phonons or spin–orbit coupling", "program": "dft", "known_error": "In our tests on 54 crystals with direct gaps over 1.2 eV, it missed the refractive index measured below the gap by 3% on average, while Abbe numbers were about a quarter too high, and absorption near the edge was often only half the measured."}, "notes": ["The onsets share the error of HSE06's gap. In our tests on 19 crystals other than halides to which it gave over 6 eV, HSE06 missed the measured gap, mostly an edge of absorption, by 0.65 eV on average, and was usually too narrow.", "Coordinates of k are in the reciprocal axes of the conventional cell.", "The remaining notes are on the crystal's structure and ground state.", "The gap in r²SCAN is typically 20 to 30% too narrow, by our tests."], "caution": "The crystal's structure or ground state is in some doubt; see the notes after the results.", "values": {"refractive_index_at_long_wavelengths": 1.57, "electronic_permittivity": 2.45, "refractive_index_at_589_nm": 1.58, "refractive_index_at_589_nm_by_polarisation": {"across c": 1.59, "along c": 1.58}, "birefringence_at_long_wavelengths": 0.01, "birefringence_at_589_nm": 0.011, "abbe_number": 48, "onset_of_direct_absorption_at_1_per_μm_eV": 8.17, "onset_above_band_gap_eV": 0.55, "onset_of_direct_absorption_at_10_per_μm_eV": 8.44, "direct_absorption_at_589_nm_per_μm": 0, "efficiency_of_an_ideal_solar_cell_0.5_μm_thick_by_direct_absorption_percent": 0.0}, "measured": ["Measured on NaBH4 (Fm-3m): refractive index 1.547 (at 589 nm).", "Measured on NaBH4 (cubic, Fm-3m): refractive index 1.542 (at 589 nm).", "Measured on NaBH4 (Fm-3m): refractive index 1.542 (at 589 nm, 298 K)."], "structure": {"origin_choice": 2, "cell": {"a": 4.294, "c": 5.803}, "sites": [["Na", "2a", 0.75, 0.25, 0.75], ["B", "2b", 0.75, 0.25, 0.25], ["H", "8g", 0.25, 0.5175, 0.6295]], "relaxed_in": "r²SCAN", "starting_structure": "a calculated one from the Materials Project"}, "ground_state": {"method": "r²SCAN", "program": "dft", "energy_above_hull_meV_per_atom": 0, "magnetic_order": "none"}, "notes_on_the_results": {"notes": ["Every transition is moved up by 0.78 eV, which makes the least direct gap 7.67 eV, as in HSE06. The band gap in HSE06 is 7.62 eV, and without phonons nothing is absorbed between the two.", "The transition across r²SCAN's least direct gap, at a point near k = (0, 0, 0.17), is weak: its Kane energy 2|p|²/m is 0.54 eV, as a mean over polarisations (0.82 across c and 0.00 along c). That is summed over the 2 transitions within about 0.03 eV of the lowest. The first transition at that point whose mean Kane energy is 1 eV or more lies 0.93 eV higher.", "Direct absorption that is under 1 per μm, but can still matter in a thick piece, begins at the least direct gap of 7.67 eV.", "The polarisations' onsets lie close together: their spread, from where one reaches 1 per μm to where all do, is 0.04 eV.", "Up to 15 eV, the mean ε₂, smoothed, has peaks of 5.7 at 9.0 eV, 5.4 at 9.8 eV, 5.3 at 10.7 eV and 1.5 at 14.7 eV.", "The remaining notes are on the crystal's structure and ground state.", "The crystal's relaxation began in space group P-42_1c with 12 atoms in the primitive cell, and ended within 0.03 Å of the higher symmetry of space group P4_2/nmc."]}, "run_times": {"this_property": ["HSE06 single point with band energies (12 atoms, 54 k-points, bands at 7 k-points): 10 s on 16 vCPUs (AMD EPYC).", "r²SCAN single point with independent-particle optics, 2 runs (12 atoms, 150 k-points): 6 s (1 k-point for the optics, 23 empty bands) and 25 s (32 empty bands) on 4 vCPUs (AMD EPYC).", "Together these used 4.7 vCPU-minutes."]}}